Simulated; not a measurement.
{"formula": "Ca3Zn2Si4", "space_group": "C2/m", "property": "electric field gradients and quadrupole couplings", "method": {"name": "r²SCAN", "program": "dft", "known_error": "In our tests on 74 crystals, 83 quadrupole couplings of various elements lay typically 10% from the measured ones, and within 25% four times in five, though small ones can be far off."}, "notes": ["The gradients are for atoms at rest. Vzz is the tensor's principal value of largest size. A coupling is the size of eQVzz/h, for the isotope's tabulated quadrupole moment Q (Stone, IAEA, INDC(NDS)-0833, 2021). A site's number counts its element's sites in the structure's order."], "caution": "Some of these results are doubtful; see the notes after them.", "values": {"sites": {"Ca1": {"Vzz_1e21_V_per_m2": 0.51, "asymmetry": 0.06, "isotope": "43Ca", "quadrupole_coupling_size_MHz": 0.499, "highest_NQR_line_MHz": 0.107}, "Ca2": {"Vzz_1e21_V_per_m2": -0.34, "asymmetry": 0.35, "isotope": "43Ca", "quadrupole_coupling_size_MHz": 0.337, "highest_NQR_line_MHz": 0.071}, "Zn": {"Vzz_1e21_V_per_m2": 8.28, "asymmetry": 0.18, "Vzz_axis": "at 86° to its shortest bond (to Si)", "isotope": "67Zn", "quadrupole_coupling_size_MHz": 24.4, "highest_NQR_line_MHz": 7.28}, "Si1": {"Vzz_1e21_V_per_m2": 1.67, "asymmetry": 0.78}, "Si2": {"Vzz_1e21_V_per_m2": 3.15, "asymmetry": 0.16}}}, "structure": {"cell": {"a": 11.157, "b": 4.128, "c": 8.236, "beta": 97.66}, "sites": [["Ca", "2a", 0, 0, 0], ["Ca", "4i", 0.3376, 0, 0.3307], ["Zn", "4i", 0.3871, 0, 0.7168], ["Si", "4i", 0.0585, 0, 0.3904], ["Si", "4i", 0.2811, 0, 0.9459]], "relaxed_in": "r²SCAN", "starting_structure": "a calculated one from the Open Quantum Materials Database"}, "ground_state": {"method": "r²SCAN", "program": "dft", "energy_above_hull_meV_per_atom": 6, "magnetic_order": "none"}, "notes_on_the_results": {"notes": ["At Ca1, Ca2, Si1 and Si2, a coarser mesh of k-points may change the gradient by up to a quarter, or by 0.04 × 10²¹ V/m² where it is small.", "The remaining notes are on the crystal's structure and ground state.", "The crystal lies 6 meV per atom above another structure of this formula, one from our own calculations in space group P-62m."]}, "run_times": {"this_property": ["r²SCAN single point with electric field gradients, 2 runs (9 atoms): 14 s (1,152 k-points) and 27 s (2,400 k-points) on 16 vCPUs (AMD EPYC)."]}}